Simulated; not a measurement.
{"series": "The ions of MoOₙ(OMe), in the gas", "what_changes": "the number of O ligands, n", "about": "These values are gathered from the members' own records, and the series may have further members that aren't given here. A pair of members is compared in the methods that have both. The methods disagree on it if two put it in opposite orders, each by more than any stated margin, and it's otherwise too close to tell if one is within that margin. Signs are counted likewise. A percentage is null where the mean size is within the margin. Agreement between methods doesn't show that they're right.", "quantities": [{"quantity": "the vertical ionisation energy, in eV", "methods_and_checks": ["Single points in PySCF, in a triple-zeta basis with diffuse functions (quadruple zeta for CCSD(T)), on ωB97X-D3(BJ) structures, with a shared spin–orbit shift and, unless the value is vertical, zero-point energy. A member may never have been made. The check that follows covers only the members that are marked as within it. On 24 measured vertical ionisation energies of transition metals' compounds (d⁰ and d¹⁰ halides and oxides, metallocenes and two carbonyls), ωB97M-V is off by a mean of 0.22 eV (2.3%), which passes the limit of 5% that was set beforehand, as do its trends."], "members": [{"member": "Mo(OMe)", "note": "In r²SCAN-D4, Mo(OMe)⁺ at the neutral's structure slid away from the electronic state that it started in.", "ωB97M-V": 7.23, "PBE0-D3(BJ)": 7.37, "r²SCAN-D4": 7.36, "B2GP-PLYP-D3(BJ)": 7.26, "CCSD(T)": 7.38}, {"member": "MoO(OMe)", "ωB97M-V": 7.76, "PBE0-D3(BJ)": 7.84, "r²SCAN-D4": 7.89, "B2GP-PLYP-D3(BJ)": 7.66, "CCSD(T)": 7.81}, {"member": "MoO2(OMe)", "ωB97M-V": 9.01, "PBE0-D3(BJ)": 8.95, "r²SCAN-D4": 8.76, "B2GP-PLYP-D3(BJ)": 8.54, "CCSD(T)": 8.78}], "agreement": {"margin": 0.05, "all methods": {"on_each_member's_sign": {"agree": 3, "disagree": 0}, "on_each_pair's_order": {"agree": 3, "disagree": 0}}, "PBE0-D3(BJ) against ωB97M-V": {"on_each_member's_sign": {"agree": 3, "disagree": 0}, "on_each_pair's_order": {"agree": 3, "disagree": 0}, "mean_difference": 0.0533, "mean_absolute_difference_as_percent_of_the_mean_size": 1.2, "mean_absolute_difference_in_changes_between_members_as_percent_of_their_mean_size": 11.2}, "r²SCAN-D4 against ωB97M-V": {"on_each_member's_sign": {"agree": 3, "disagree": 0}, "on_each_pair's_order": {"agree": 3, "disagree": 0}, "mean_difference": 0.00333, "mean_absolute_difference_as_percent_of_the_mean_size": 2.1, "mean_absolute_difference_in_changes_between_members_as_percent_of_their_mean_size": 21.3}, "B2GP-PLYP-D3(BJ) against ωB97M-V": {"on_each_member's_sign": {"agree": 3, "disagree": 0}, "on_each_pair's_order": {"agree": 3, "disagree": 0}, "mean_difference": -0.18, "mean_absolute_difference_as_percent_of_the_mean_size": 2.5, "mean_absolute_difference_in_changes_between_members_as_percent_of_their_mean_size": 28.1}, "CCSD(T) against ωB97M-V": {"on_each_member's_sign": {"agree": 3, "disagree": 0}, "on_each_pair's_order": {"agree": 3, "disagree": 0}, "mean_difference": -0.01, "mean_absolute_difference_as_percent_of_the_mean_size": 1.8, "mean_absolute_difference_in_changes_between_members_as_percent_of_their_mean_size": 21.3}}}, {"quantity": "the adiabatic ionisation energy, in eV", "methods_and_checks": ["Single points in PySCF, in a triple-zeta basis with diffuse functions (quadruple zeta for CCSD(T)), on ωB97X-D3(BJ) structures, with a shared spin–orbit shift and, unless the value is vertical, zero-point energy. A member may never have been made. Each ion has the lowest form that any start reached. Other isomers weren't searched for, and may lie lower. The check that follows covers only the members that are marked as within it. On 23 measured adiabatic ionisation energies of transition metals' compounds (small oxides, carbonyls, Cp compounds and three monofluorides), ωB97M-V is off by a mean of 0.22 eV (2.9%), which passes the limit of 5% that was set beforehand, as do its trends."], "members": [{"member": "Mo(OMe)", "ωB97M-V": 7.11, "PBE0-D3(BJ)": 7.17, "r²SCAN-D4": 7.18, "B2GP-PLYP-D3(BJ)": 7.03, "CCSD(T)": 7.1}, {"member": "MoO(OMe)", "ωB97M-V": 7.61, "PBE0-D3(BJ)": 7.71, "r²SCAN-D4": 7.75, "B2GP-PLYP-D3(BJ)": 7.56, "CCSD(T)": 7.72}, {"member": "MoO2(OMe)", "ωB97M-V": 8.7, "PBE0-D3(BJ)": 8.6, "r²SCAN-D4": 8.47, "B2GP-PLYP-D3(BJ)": 8.3, "CCSD(T)": 8.53}], "agreement": {"margin": 0.05, "all methods": {"on_each_member's_sign": {"agree": 3, "disagree": 0}, "on_each_pair's_order": {"agree": 3, "disagree": 0}}, "PBE0-D3(BJ) against ωB97M-V": {"on_each_member's_sign": {"agree": 3, "disagree": 0}, "on_each_pair's_order": {"agree": 3, "disagree": 0}, "mean_difference": 0.02, "mean_absolute_difference_as_percent_of_the_mean_size": 1.1, "mean_absolute_difference_in_changes_between_members_as_percent_of_their_mean_size": 12.6}, "r²SCAN-D4 against ωB97M-V": {"on_each_member's_sign": {"agree": 3, "disagree": 0}, "on_each_pair's_order": {"agree": 3, "disagree": 0}, "mean_difference": -0.00667, "mean_absolute_difference_as_percent_of_the_mean_size": 1.9, "mean_absolute_difference_in_changes_between_members_as_percent_of_their_mean_size": 23.3}, "B2GP-PLYP-D3(BJ) against ωB97M-V": {"on_each_member's_sign": {"agree": 3, "disagree": 0}, "on_each_pair's_order": {"agree": 3, "disagree": 0}, "mean_difference": -0.177, "mean_absolute_difference_as_percent_of_the_mean_size": 2.3, "mean_absolute_difference_in_changes_between_members_as_percent_of_their_mean_size": 22.0}, "CCSD(T) against ωB97M-V": {"on_each_member's_sign": {"agree": 3, "disagree": 0}, "on_each_pair's_order": {"agree": 3, "disagree": 0}, "mean_difference": -0.0233, "mean_absolute_difference_as_percent_of_the_mean_size": 1.2, "mean_absolute_difference_in_changes_between_members_as_percent_of_their_mean_size": 17.6}}}, {"quantity": "the adiabatic electron affinity, in eV", "methods_and_checks": ["Single points in PySCF, in a triple-zeta basis with diffuse functions (quadruple zeta for CCSD(T)), on ωB97X-D3(BJ) structures, with a shared spin–orbit shift and, unless the value is vertical, zero-point energy. A member may never have been made. Each ion has the lowest form that any start reached. Other isomers weren't searched for, and may lie lower. The check that follows covers only the members that are marked as within it. On 36 measured adiabatic electron affinities of transition metals' compounds (mostly oxides and carbonyls, with only two halides), ωB97M-V is off by a mean of 0.20 eV (9.8%), which passes the limit of 12% that was set beforehand, as do its trends."], "members": [{"member": "Mo(OMe)", "ωB97M-V": 0.74, "PBE0-D3(BJ)": 0.5, "r²SCAN-D4": 0.48, "B2GP-PLYP-D3(BJ)": 0.62, "CCSD(T)": 0.8}, {"member": "MoO(OMe)", "ωB97M-V": 1.05, "PBE0-D3(BJ)": 0.79, "r²SCAN-D4": 0.73, "B2GP-PLYP-D3(BJ)": 0.94, "CCSD(T)": 1.03}, {"member": "MoO2(OMe)", "ωB97M-V": 1.91, "PBE0-D3(BJ)": 1.68, "r²SCAN-D4": 1.58, "B2GP-PLYP-D3(BJ)": 1.7, "CCSD(T)": 1.87}], "agreement": {"margin": 0.05, "all methods": {"on_each_member's_sign": {"agree": 3, "disagree": 0}, "on_each_pair's_order": {"agree": 3, "disagree": 0}}, "PBE0-D3(BJ) against ωB97M-V": {"on_each_member's_sign": {"agree": 3, "disagree": 0}, "on_each_pair's_order": {"agree": 3, "disagree": 0}, "mean_difference": -0.243, "mean_absolute_difference_as_percent_of_the_mean_size": 19.7, "mean_absolute_difference_in_changes_between_members_as_percent_of_their_mean_size": 2.6}, "r²SCAN-D4 against ωB97M-V": {"on_each_member's_sign": {"agree": 3, "disagree": 0}, "on_each_pair's_order": {"agree": 3, "disagree": 0}, "mean_difference": -0.303, "mean_absolute_difference_as_percent_of_the_mean_size": 24.6, "mean_absolute_difference_in_changes_between_members_as_percent_of_their_mean_size": 6.0}, "B2GP-PLYP-D3(BJ) against ωB97M-V": {"on_each_member's_sign": {"agree": 3, "disagree": 0}, "on_each_pair's_order": {"agree": 3, "disagree": 0}, "mean_difference": -0.147, "mean_absolute_difference_as_percent_of_the_mean_size": 11.9, "mean_absolute_difference_in_changes_between_members_as_percent_of_their_mean_size": 8.5}, "CCSD(T) against ωB97M-V": {"on_each_member's_sign": {"agree": 3, "disagree": 0}, "on_each_pair's_order": {"agree": 3, "disagree": 0}, "mean_difference": 0.0, "mean_absolute_difference_as_percent_of_the_mean_size": 3.2, "mean_absolute_difference_in_changes_between_members_as_percent_of_their_mean_size": 8.5}}}, {"quantity": "the peak of the total cross section for ionisation by electrons, in Å²", "methods_and_checks": ["The binary-encounter-Bethe (BEB) model, on PySCF's Hartree–Fock orbitals with its threshold moved to DFT's ionisation energy, or on G₀W₀'s levels from ωB97X-D3(BJ). Both have core potentials beyond Ne. On 1 measured peak cross section of a transition metal's compound, BEB on Hartree–Fock's levels is off by 0.30 Å² (2.0%), but that is too few to judge."], "members": [{"member": "Mo(OMe)", "BEB on Hartree–Fock's levels": 10.1, "BEB on G₀W₀'s levels": 12.0}, {"member": "MoO(OMe)", "BEB on Hartree–Fock's levels": 10.0, "BEB on G₀W₀'s levels": 11.8}, {"member": "MoO2(OMe)", "BEB on Hartree–Fock's levels": 10.4, "BEB on G₀W₀'s levels": 12.4}], "agreement": {"BEB on G₀W₀'s levels against BEB on Hartree–Fock's levels": {"on_each_member's_sign": {"agree": 3, "disagree": 0}, "on_each_pair's_order": {"agree": 3, "disagree": 0}, "mean_difference": 1.9, "mean_absolute_difference_as_percent_of_the_mean_size": 18.7, "mean_absolute_difference_in_changes_between_members_as_percent_of_their_mean_size": 50.0}}}, {"quantity": "the mean static electronic polarisability, in Å³", "methods_and_checks": ["ωB97M-V without its VV10 term, in PySCF, with all electrons in x2c-TZVPPall and diffuse functions. The polarisability is the electronic part alone, from the dipole in small static fields. The check that follows covers only the members that are marked as within it. On 16 measured polarisabilities (of hydrides, halides, three metallocenes and OsO4), ωB97M-V is off by a mean of 0.31 Å³ (3.6%), which passes the limit of 6% that was set beforehand, as do its trends."], "members": [{"member": "Mo(OMe)", "ωB97M-V": 12.4}, {"member": "MoO(OMe)", "ωB97M-V": 10.3}, {"member": "MoO2(OMe)", "ωB97M-V": 9.37}]}]}